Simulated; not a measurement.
{"formula": "YBO3", "space_group": "Cmcm", "property": "vacancy", "of": {"defect": "O vacancy", "site": ["O", "4c", 0, 0.8818, 0.25], "charge": 0}, "method": {"name": "r²SCAN supercell, relaxed in a fixed cell", "program": "dft", "known_error": "In 25 pure metals the vacancy's energy was 0.3 eV from the measured one on average and up to 1.1 eV off, and O's in twelve oxides 0.8 eV and up to 1.9; no alloy or metallic compound was checked, and of magnetic compounds only two oxides, whose O vacancies were 0.3 and 0.9 eV too high."}, "notes": ["It is in a supercell of 90 atoms that repeats every 11.0 Å.", "In the compound the chemical potential of O is at most its element's, and wherever it is lower, the vacancy costs less by as much.", "Only the neutral defect was calculated, though in a crystal with a gap a charged one may cost less.", "An element's sites are numbered in the order in which the structure lists them.", "The remaining notes are on the crystal's structure and ground state.", "The gap in r²SCAN is typically 20 to 30% too narrow, by our tests."], "values": {"formation_energy_with_its_atom_put_in_its_element_eV": 6.27, "the_same_with_no_atom_moved_eV": 6.6, "element_as": "O₂ molecules", "change_of_net_moment_muB": 0.0}, "structure": {"cell": {"a": 11.34, "b": 6.538, "c": 8.821}, "sites": [["Y", "4a", 0, 0, 0], ["Y", "8e", 0.3296, 0, 0], ["B", "4c", 0, 0.4241, 0.25], ["B", "8g", 0.1204, 0.7862, 0.25], ["O", "4c", 0, 0.8818, 0.25], ["O", "8f", 0, 0.3156, 0.1066], ["O", "8g", 0.1085, 0.5568, 0.25], ["O", "16h", 0.1751, 0.1587, 0.6084]], "relaxed_in": "r²SCAN", "starting_structure": "a calculated one from the Materials Project"}, "ground_state": {"method": "r²SCAN", "program": "dft", "energy_above_hull_meV_per_atom": 0, "magnetic_order": "none"}, "notes_on_the_results": {"notes": ["Of the sites that DFT relaxed, the cheapest is O1.", "Relaxing moves the nearest atoms: 2 B by 0.18 Å inwards.", "The crystal's gap in r²SCAN is 5.88 eV, and the vacancy leaves 2.0 electrons in it, about 1.9 eV above the valence band.", "A learned potential (PET-OMat) gave DFT its first guesses. It also pushed the atoms around this vacancy to look for other minima, and the lowest that it reached in that way led DFT to the same energy as another starting structure. Also relaxed: O3, 0.04 eV higher (its largest move is B's 0.18 Å and its highest filled level lies about 2.0 eV above the valence band); O4, 0.73 eV higher (its largest move is B's 0.11 Å and its highest filled level lies about 2.6 eV above the valence band); O2, 0.81 eV higher (its largest move is B's 0.08 Å and its highest filled level lies about 2.7 eV above the valence band)."]}, "run_times": {"this_property": ["The learned potential PET-OMat, relaxations of a supercell with a vacancy (89 atoms, 4 defect positions): 91 s on 16 vCPUs (AMD EPYC).", "r²SCAN relaxation in a fixed cell, 6 runs (6 k-points): from 20 s (90 atoms, 5 steps) to 32 s (89 atoms, 8 steps) on 16 vCPUs (AMD EPYC), summing to 2.8 min.", "r²SCAN single point, 16 runs (89 atoms): from 13 s (6 k-points) to 33 s (6 k-points, spin-polarised) on 16 vCPUs (AMD EPYC), summing to 6.5 min.", "r²SCAN single point, 2 runs (30 atoms): 16 s (48 k-points) and 16 s (18 k-points) on 4 vCPUs (AMD EPYC).", "Together these used 2.9 vCPU-hours.", "Its runs, timed or not, include those on the perfect crystal, but not any shared ones behind its element's energy."]}}